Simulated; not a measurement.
{"formula": "Tl2PbIn2Cl6", "space_group": "C2/m", "property": "Bader charges", "method": {"name": "r²SCAN+rVV10, with Bader's analysis of the density", "program": "our DFT code", "known_error": "In our tests on over 100 crystals, our DFT code's and VASP's mean charges of an element differed by 0.01 e in the median, and by about 0.3 e at most, in perchlorates, where our DFT code's match a calculation with all the electrons."}, "notes": ["A Bader charge is not an oxidation state: in a salt it's usually smaller, and in an alloy it also counts how the atoms share the space.", "Our own script averages the atoms' charges, and gives any maximum of the density on a bond between two like atoms of a non-metal or metalloid to those atoms.", "The values leave out spin–orbit coupling.", "The remaining notes are on the crystal's structure and ground state.", "Without spin–orbit coupling, the gap in r²SCAN+rVV10 of a halide of Tl or Pb is typically about 10% too narrow.", "With spin–orbit coupling a gap in r²SCAN+rVV10 is usually too narrow, so it needn't be nearer the real one than the gap without."], "values": {"mean_charges_e": {"Tl": 0.74, "Pb": 1.32, "In": 0.77, "Cl": -0.72}, "mean_basin_volumes_Å3": {"Tl": 32.4, "Pb": 23.9, "In": 29.6, "Cl": 32.4}}, "structure": {"cell": {"a": 8.103, "b": 12.028, "c": 7.674, "beta": 103.71}, "sites": [["Tl", "4g", 0, 0.195, 0], ["Pb", "2c", 0, 0, 0.5], ["In", "4h", 0, 0.3593, 0.5], ["Cl", "4i", 0.1858, 0, 0.2193], ["Cl", "8j", 0.2093, 0.1735, 0.7001]], "relaxed_in": "r²SCAN+rVV10", "starting_structure": "a calculated one from the Alexandria database"}, "ground_state": {"method": "r²SCAN+rVV10", "program": "our DFT code", "energy_above_hull_meV_per_atom": 81, "magnetic_order": "none"}, "notes_on_the_results": {"notes": ["The basins leave out 6% of the cell, where the density is under 0.001 electrons per bohr³."]}, "run_times": {"this_property": ["Our DFT code, r²SCAN+rVV10 single point with Bader charges (11 atoms, 5×5×5 k-mesh): 14 s on 16 vCPUs (Intel Xeon)."]}}